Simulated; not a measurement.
{"formula": "Sr4Ru3O10", "space_group": "I4/mmm", "property": "band gap", "method": {"name": "HSE06, without phonons or spin–orbit coupling", "program": "dft", "known_error": "In our tests HSE06 and r²SCAN disagreed on which magnets are half-metals, as on Co₂MnSi and Co₂FeSi, and we have no test of one spin's gap against measurement."}, "notes": ["HSE06 exaggerates a metal's splitting of the spins, and can make a half-metal of one that really has no such gap, or no moments.", "The calculation keeps the crystal's symmetry, so it could miss a gap that needs orbitals or charges to order, or atoms to pair.", "Spin–orbit coupling, which is left out, can open a gap in a partly filled 4d or 5d shell.", "The remaining notes are on the crystal's structure and ground state.", "Without a U, r²SCAN can turn an insulating oxide or halide with moments into a metal.", "r²SCAN can give a metal moments that are too large, or that the real one lacks, and can choose the wrong order."], "caution": "The crystal's structure or ground state is in some doubt; see the notes after the results.", "values": {"band_gap_eV": 0.0, "gap_of_one_spin_eV": 1.33}, "structure": {"cell": {"a": 3.929, "c": 28.294}, "sites": [["Sr", "4e", 0, 0, 0.2975], ["Sr", "4e", 0, 0, 0.4309], ["Ru", "2a", 0, 0, 0], ["Ru", "4e", 0, 0, 0.1407], ["O", "4c", 0, 0.5, 0], ["O", "4e", 0, 0, 0.0691], ["O", "4e", 0, 0, 0.2113], ["O", "8g", 0, 0.5, 0.1393]], "relaxed_in": "r²SCAN", "starting_structure": "a calculated one from the Alexandria database"}, "ground_state": {"method": "r²SCAN", "program": "dft", "energy_above_hull_meV_per_atom": 11, "band_gap_eV": 0.0, "magnetic_order": "ferromagnetic", "kind_of_order_is_decided_in_this_method": false}, "notes_on_the_results": {"notes": ["It is a half-metal in HSE06: the majority spin has a gap of 1.33 eV, with the Fermi level about 1.2 eV above the gap's lower edge.", "In r²SCAN it isn't a half-metal.", "The remaining notes are on the crystal's structure and ground state.", "The crystal lies 11 meV per atom above another structure of this formula, a measured one (COD 1531229) in space group Cmce.", "The magnetic order is undecided, since the lowest states are too close to rank with confidence.", "The ground state leaves out spin–orbit coupling, which is strong on Ru, and can change or remove the moments, and with them the order and any gap."]}, "run_times": {"this_property": ["HSE06 single point with band energies, 2 runs (17 atoms, 81 k-points, bands at 7 k-points, spin-polarised): 6.6 to 18 min each on 16 vCPUs (AMD EPYC).", "PBEsol+U single point, 3 runs (17 atoms, 25 k-points, spin-polarised): 22 to 96 s each on 4 vCPUs (AMD EPYC), summing to 2.9 min.", "PBEsol+U search for the lowest filling of the orbitals (17 atoms, 25 k-points, spin-polarised, light settings): 4.1 min on 4 vCPUs (AMD EPYC).", "PBEsol+U single point (17 atoms, 25 k-points, spin-polarised): 10 s on 4 vCPUs (AMD EPYC).", "HSE06 single point with band energies, with its SCF unconverged (17 atoms, 81 k-points, bands at 7 k-points, spin-polarised): 3.3 min on 16 vCPUs (AMD EPYC).", "Together these used 7.8 vCPU-hours."]}}